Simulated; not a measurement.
{"formula": "LiAcO(TeO3)", "space_group": "P2_1/m", "property": "relaxed structure and formation energy", "method": {"name": "r²SCAN", "program": "our DFT code", "known_error": "On oxides and halides in our tests, it missed measured formation enthalpies by 0.07 eV per atom and volumes by 1% on average."}, "notes": ["The values with spin–orbit coupling rest on a further run, with no atom moved. All the others leave it out. In our tests on six compounds, our DFT code and VASP differed by 0.01 eV per atom on average in the coupling's effect on the formation energy.", "The hull is built from a list of measured and predicted phases of these elements, in the same method. Most of those were relaxed by a learned potential and then loosely by DFT, which in a few left the potential's cell as it was.", "A label such as O1 counts that element's sites, in the structure's order.", "The formation energy is relative to bcc Li, fcc Ac, trigonal Te and O₂ molecules.", "Our list of phases has no other structure of this formula, so none was compared.", "Actinium has no stable isotope, so this crystal is radioactive.", "The gap in r²SCAN is typically 20 to 30% too narrow, by our tests."], "structure": {"cell": {"a": 5.731, "b": 5.69, "c": 7.195, "beta": 112.52}, "sites": [["Li", "2e", 0.1287, 0.25, 0.221], ["Ac", "2e", 0.7402, 0.25, 0.4717], ["Te", "2e", 0.5046, 0.25, 0.862], ["O", "2e", 0.1896, 0.25, 0.5353], ["O", "2e", 0.7738, 0.25, 0.1262], ["O", "4f", 0.3557, 0.5102, 0.2463]], "relaxed_in": "r²SCAN", "before_relaxation": {"source": "a calculated one from the Alexandria database", "space_group": "P2_1/m", "cell": {"a": 5.836, "b": 5.74, "c": 7.228, "beta": 112.48}, "sites": [["Li", "2e", 0.1288, 0.25, 0.2242], ["Ac", "2e", 0.7403, 0.25, 0.469], ["Te", "2e", 0.5041, 0.25, 0.8592], ["O", "2e", 0.1834, 0.25, 0.5415], ["O", "2e", 0.7734, 0.25, 0.1263], ["O", "4f", 0.3579, 0.5101, 0.2524]]}}, "values": {"formation_energy_eV_per_atom": -2.308, "energy_above_hull_meV_per_atom": 64, "cohesive_energy_eV_per_atom": 4.98, "band_gap_eV": 3.25, "gap_is_direct": false, "least_direct_gap_eV": 3.33, "density_g_per_cm3": 6.52, "volume_Å3_per_atom": 15.48, "magnetic_order": "none", "formation_energy_with_spin_orbit_eV_per_atom": -2.298, "band_gap_with_spin_orbit_eV": 3.24, "least_direct_gap_with_spin_orbit_eV": 3.31, "dimensions_of_bonding": 3, "is_polar": false, "nearest_neighbours_Å": {"Li–O": 1.88, "Te–O": 1.89, "Ac–O": 2.44}, "neighbours": {"Li": "4 O (1 at 1.88, 2 at 1.93 and 1 at 2.15 Å) [LiO₄, with angles of 94, 96, 100 and 129°]", "Ac": "8 O at 2.44 to 2.88 Å [1 more O at 3.36 Å]", "Te": "4 O (2 at 1.89, 1 at 1.94 and 1 at 2.35 Å) [TeO₃ trigonal pyramid]", "O1": "1 Li at 2.15 Å, 1 Te at 2.35 Å and 3 Ac (1 at 2.44 and 2 at 2.88 Å)", "O2": "1 Li at 1.88 Å, 1 Te at 1.94 Å and 1 Ac at 2.57 Å", "O3": "1 Te at 1.89 Å, 1 Li at 1.93 Å and 2 Ac at 2.63 and 2.67 Å"}, "shortest_distances_of_other_pairs_Å": {"Li–Ac": 3.27}, "lowest_mixture_of_other_formulas": [{"formula": "Ac2TeO6", "space_group": "P2_12_12_1", "share_of_atoms": 0.482, "formation_energy_eV_per_atom": -2.735, "structure_is_by_analogy": true}, {"formula": "Li2TeO3", "space_group": "C2/c", "share_of_atoms": 0.429, "formation_energy_eV_per_atom": -1.774, "structure_is_from": "the Materials Project"}, {"formula": "Ac2O2Te", "space_group": "I4/mmm", "share_of_atoms": 0.089, "formation_energy_eV_per_atom": -3.284, "structure_is_by_analogy": true}], "energy_above_that_mixture_meV_per_atom": 64}, "notes_on_the_results": {"notes": ["DFT reaches this structure both by itself and after a learned potential has taken the relaxation's first steps. No distortion of lower symmetry was looked for, except any that an order of spins or orbitals brings, so the crystal may be unstable against one.", "Through its 4 O, Li shares edges with 4 Ac, and corners with 4 Te. Through its 8 O, Ac shares edges with 4 Li, 4 Ac and 3 Te, and corners with 2 Ac and 2 Te. Through its 4 O, Te shares edges with 3 Ac, and corners with 4 Li and 2 Ac.", "No moments survive from a start with parallel spins.", "The band gap is indirect, from a point near k = (0.41, 0.28, 0.1) to a point near k = (0.43, 0.03, −0.39). The least direct gap lies at a point near k = (0, 0.33, 0.5). Here k is in the reciprocal axes of the conventional cell."]}, "run_times": {"relaxation_and_ground_state": ["The learned potential PET-MAD, first guess at the structure, which DFT may not use (14 atoms): 19 s on 4 vCPUs (AMD EPYC).", "Our DFT code, r²SCAN single point, 3 runs (14 atoms): from 14 s (30 k-points) to 54 s (48 k-points, spin-polarised) on 4 vCPUs (Intel Xeon), summing to 1.9 min.", "Our DFT code, r²SCAN single point (14 atoms, 200 k-points): 18 s on 16 vCPUs (Intel Xeon).", "Our DFT code, r²SCAN relaxation (14 atoms, 48 k-points, 21 steps): 69 s on 16 vCPUs (Intel Xeon).", "Our DFT code, r²SCAN relaxation (14 atoms, 30 k-points, 7 steps): 75 s on 4 vCPUs (Intel Xeon).", "Our DFT code, r²SCAN single point with band energies, 2 runs (14 atoms, 48 k-points): 9 s (bands at 89 k-points) and 12 s (bands at 114 k-points) on 16 vCPUs (Intel Xeon).", "Our DFT code, r²SCAN single point with band energies (14 atoms, 48 k-points, bands at 27 k-points): 33 s on 4 vCPUs (Intel Xeon).", "Our DFT code, r²SCAN+SOC single point with band energies (14 atoms, 30 k-points, bands at 14 k-points): 55 s on 16 vCPUs (Intel Xeon).", "Together these used 60 vCPU-minutes."]}}